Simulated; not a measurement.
{"what": "the O 1s XPS line at a defect", "defect": "interstitial H", "place": "2.4 Å from the electrode's outer plane at interface 1", "stack": "amorphous Ta₂O₅ between TiN(001) electrodes with 5.2 more O per nm²", "series": ["XPS lines: Interstitials at interface 1, in a stack of amorphous Ta₂O₅ between TiN(001) electrodes with 5.2 more O per nm², by the element"], "model": "The clean cell has 282 atoms and an area of 116 Å², with sides of 10.8 and 10.8 Å. It repeats the electrode and the oxide with no vacuum, so it's a shorted capacitor with two interfaces, whose outer planes of metal are 21.3 Å apart. The electrode is 5 atomic planes of rock-salt TiN(001). It has r²SCAN's lattice. The oxide has 6 O atoms beyond its formula for each interface. So thin a glass lies partly in layers along the electrodes. The learned potential PET-MAD melted the oxide and cooled it over 19 ps to its bulk's density, with springs that kept the electrode whole and the layers from mixing. r²SCAN took the lowest of 3 such stacks, tried 28 local disturbances on it (none of the last round lowered it by over 0.06 eV), and relaxed its atoms and period. It is one model, and a real interface has many structures. A barrier comes from a straight line through the oxide's inner potentials, extended towards the metal, though in a glass they can bend. ", "method": "XPS binding energies by ΔSCF in VASP 6.6.1, with plane waves to 420 eV and PAW potentials, in the meta-GGA r²SCAN, the meta-GGA LAK and the GGA PBEsol, each self-consistent. A binding energy is the total energy with one core electron taken from one atom, less the ground state's, with the atoms held. The valence electrons relax about the hole. The hole is spherical and has no spin, and the other core electrons are frozen, so there are no multiplets, spin–orbit splittings, satellites or widths. The structures were relaxed beforehand in our DFT code's r²SCAN. The runs have the one k-point (¼, ¼, 0), 0.2 eV of Gaussian smearing and no spin. The electron goes to the Fermi level, so the cell stays neutral. The hole's periodic images are removed by this study's own model of a Gaussian charge between grounded plates, with the oxide's calculated optical permittivity. The metal's electrons screen the hole, partly on its own atom, whose gain is counted in the bands within about 1 eV of the Fermi level. Holes are made only in the metal and within about 5.5 Å of it, since in so small a cell a further one and its images can pull the oxide's conduction band down to the Fermi level. The defect has the lowest form that a search found near its site, from starts that were built by rule or proposed by learned potentials. It's named as it was built, and its bonds show what it became. Only a few of the added and near atoms have a hole. Most near ones were picked for a bond to an added atom or for the largest change of their potential in our DFT code, so they aren't typical. The Fermi level sets its charge. Its own images are removed by that model too, with the static permittivity and a charge that is fitted to the far atoms' levels. The PAW files are H, N, O, Ta_sv_GW and Ti_sv. Where mixing didn't settle, a run went on by direct minimisation, and any error from FEXCP is that first try's.", "known_errors": "Against measurements, this study's HSE06 values (r²SCAN's at metals) were off on average by 0.32 eV (28.4%) in 55 shifts of atoms at interfaces or defects (with the right sign in 50 of the 51 of 0.3 eV or more), 0.33 eV (12.1%) in 16 shifts between layers (with the right sign in 16 of the 16 of 0.3 eV or more) and 0.42 eV (42% of a typical shift of 1 eV) in 38 lines counted from another element's or from a metal's Fermi level. Our marks are 25% with nine right signs in ten for each of the first two groups, and 0.5 eV for the third. By those, the first misses. Without GeO₂'s values, whose miss led us to change Ge's PAW file, the first group was 0.29 eV (26.6%) off, and the first misses. 49 more measured values have no calculated one. A measured peak's assignment to a bonding is itself often inferred, and some were measured on another shell, as Ga's and Ge's 3d. Of the shifts in the first two groups, O's 12 were 0.50 eV (32.1%) off. As a test of the frozen core, HSE06's shifts between gas molecules were set against all-electron ΔSCF in PySCF: O 1s was, on average over 15 shifts, 0.02 eV (1%) off. The oxide's binding energies include this model's interface dipole, and are probably too high: against 18 measurements, such stacks' barriers for electrons in our DFT code's HSE06 were 0.8 eV off on average (25%) with oxidised interfaces and 1.3 eV (42%) with stoichiometric ones, mostly too low. In r²SCAN, in two stacks on Ru, a 4 × 4 mesh of k-points lowered the metal's line by 0.12 to 0.13 eV, which can be most of a metal atom's shift, and six of the oxide's by up to 0.06 eV (6% of a shift of 1 eV). In four stacks, twice the area moved eight of the oxide's lines by −0.07 to +0.12 eV. It raised most those whose hole draws part of an electron into the oxide, as happens where the barrier is low. ", "conventions": "A shift is positive where the binding energy is higher, and counts from a layer's mean line in the clean stack: O 1s from that of the amorphous Ta₂O₅. A mean line is that of the layer's regular inner atoms, with their mean initial state and the mean screening of up to three of them. In the oxide they are those 3 to 5.5 Å from the metal, which screens them more than it would a thick film, and so unevenly that this zero is uncertain by a few tenths of an eV. A shift's initial-state part is that of the core's Kohn–Sham level in the ground state, and its final-state part is the rest, which comes from how the hole is screened. Each binding energy is calculated as a difference from the same line in a gas, and put on an absolute scale by the measured O 1s at 539.9 eV in H₂O (as given in Huang, J. Chem. Theory Comput., 20, 7990, 2024). A shift uses no measured value. Bader charges are our DFT code's, in r²SCAN, without the hole. Atoms keep their numbers in the clean stack. A depth counts from the plane that divides two layers, which an interface's own atoms can lie on either side of. Added atoms follow the last. A change is an atom's binding energy with the defect, less its own in the clean stack. Places in Å count from the defect's centre, with z across the layers.", "mean_lines_of_the_clean_stack": [{"line": "O 1s", "layer": "amorphous Ta₂O₅", "inner_atoms": 31, "of_which_a_hole_counts_in_the_mean": 3, "shift_eV": "the zero", "O 1s binding energy from the Fermi level, eV": {"r²SCAN": 530.4, "LAK": 530.43, "PBEsol": 530.49}, "standard_deviation_of_their_initial_state_shifts_in_PBEsol_eV": 0.34, "part of the line that is screening by the other layers, in the continuum model, eV": -0.33}], "the_same_atoms_in_the_clean_stack": [{"atom": "O264", "place": "2.0 Å into the amorphous Ta₂O₅ from the electrode's outer plane at interface 1", "bonds_angstrom": {"Ti129": 1.799, "Ta237": 1.951}, "bond_angles_degrees": [146], "bader_charge": -1.13, "O 1s shift, eV": {"r²SCAN": -0.59, "LAK": -0.61, "PBEsol": -0.57}, "parts_of_PBEsol's_shift_eV": {"initial_state": -0.04, "final_state": -0.53}, "O 1s binding energy from the Fermi level, eV": {"r²SCAN": 529.81, "LAK": 529.82, "PBEsol": 529.92}, "its_gain_of_electrons_with_the_hole_in_r²SCAN": 0.0}, {"atom": "O271", "place": "2.0 Å into the amorphous Ta₂O₅ from the electrode's outer plane at interface 1", "bonds_angstrom": {"Ti130": 1.783, "Ta237": 1.998}, "bond_angles_degrees": [142], "bader_charge": -1.12, "O 1s shift, eV": {"r²SCAN": -0.73, "LAK": -0.74, "PBEsol": -0.71}, "parts_of_PBEsol's_shift_eV": {"initial_state": -0.13, "final_state": -0.58}, "O 1s binding energy from the Fermi level, eV": {"r²SCAN": 529.67, "LAK": 529.69, "PBEsol": 529.78}, "its_gain_of_electrons_with_the_hole_in_r²SCAN": 0.0}], "with_the_defect": [{"place": "2.4 Å into the amorphous Ta₂O₅ from the electrode's outer plane at interface 1", "new_bonds_angstrom": {"O264–H283": 0.97}, "atoms_with_a_hole": [{"atom": "O264", "which": "bonded to the added H", "place": "2.0 Å into the amorphous Ta₂O₅ from the electrode's outer plane at interface 1", "bonds_angstrom": {"H283": 0.969, "Ti129": 2.055, "Ta237": 2.131}, "bond_angles_degrees": [109, 111, 138], "bader_charge": -1.25, "O 1s shift, eV": {"r²SCAN": 1.22, "LAK": 1.33, "PBEsol": 1.09}, "parts_of_PBEsol's_shift_eV": {"initial_state": 0.54, "final_state": 0.55}, "O 1s binding energy from the Fermi level, eV": {"r²SCAN": 531.63, "LAK": 531.76, "PBEsol": 531.57}, "its_gain_of_electrons_with_the_hole_in_r²SCAN": 0.0, "change_eV": {"r²SCAN": 1.82, "LAK": 1.94, "PBEsol": 1.66}, "parts_of_PBEsol's_change_eV": {"initial_state": 0.58, "final_state": 1.08}}, {"atom": "O271", "which": "3.5 Å from the defect's centre", "place": "2.0 Å into the amorphous Ta₂O₅ from the electrode's outer plane at interface 1", "bonds_angstrom": {"Ti130": 1.841, "Ta237": 1.916}, "bond_angles_degrees": [153], "bader_charge": -1.13, "O 1s shift, eV": {"r²SCAN": -0.38, "LAK": -0.37, "PBEsol": -0.38}, "parts_of_PBEsol's_shift_eV": {"initial_state": 0.09, "final_state": -0.47}, "O 1s binding energy from the Fermi level, eV": {"r²SCAN": 530.03, "LAK": 530.06, "PBEsol": 530.1}, "its_gain_of_electrons_with_the_hole_in_r²SCAN": 0.0, "change_eV": {"r²SCAN": 0.35, "LAK": 0.37, "PBEsol": 0.32}, "parts_of_PBEsol's_change_eV": {"initial_state": 0.21, "final_state": 0.11}}], "near_atoms_angstrom": {"H283": [0.0, 0.0, 0.0], "O264": [-0.46, -0.75, -0.4], "O174": [-1.23, 0.02, 1.98], "O212": [1.64, 1.9, -0.39], "Ti129": [-0.33, -0.72, -2.45], "Ta237": [-1.71, -1.64, 1.09], "N122": [-0.72, 1.35, -2.48], "N121": [1.75, -0.29, -2.53], "O131": [-0.18, -2.62, 1.68], "O164": [-3.07, 0.65, -0.46], "Ti125": [1.38, 1.76, -2.25], "O166": [1.19, 0.41, 2.92], "O247": [2.14, -2.36, -0.61], "O272": [2.34, -1.6, 1.79], "O271": [-2.08, -2.77, -0.42], "Ta226": [1.51, -3.14, 0.91], "Ta141": [-0.49, 0.9, 3.5]}, "PBEsol's initial-state changes of the near atoms' lines, with no hole, eV": {"O264 1s": 0.58, "O174 1s": 0.05, "O212 1s": 0.07, "Ti129 2p": 0.05, "Ta237 4f": 0.09, "N122 1s": 0.08, "N121 1s": 0.07, "O131 1s": -0.01, "O164 1s": 0.02, "Ti125 2p": 0.04, "O166 1s": 0.04, "O247 1s": 0.0, "O272 1s": 0.02, "O271 1s": 0.21, "Ta226 4f": 0.02, "Ta141 4f": 0.06}}], "agreement_of_the_functionals_on_the_changes": {"margin": 0.1, "all methods": {"on_each_atom's_sign": {"agree": 2, "disagree": 0}, "on_each_pair's_order": {"agree": 1, "disagree": 0}}, "LAK against r²SCAN": {"on_each_atom's_sign": {"agree": 2, "disagree": 0}, "on_each_pair's_order": {"agree": 1, "disagree": 0}, "mean_difference": 0.07, "mean_absolute_difference_as_percent_of_the_mean_size": 6.5, "mean_absolute_difference_in_changes_between_atoms_as_percent_of_their_mean_size": 6.8}, "PBEsol against r²SCAN": {"on_each_atom's_sign": {"agree": 2, "disagree": 0}, "on_each_pair's_order": {"agree": 1, "disagree": 0}, "mean_difference": -0.095, "mean_absolute_difference_as_percent_of_the_mean_size": 8.8, "mean_absolute_difference_in_changes_between_atoms_as_percent_of_their_mean_size": 8.8}}, "median minutes for one hole on 32 CPUs, with each functional starting from the last one's orbitals": {"PBEsol": 13.1, "r²SCAN": 6.6, "LAK": 6.8}, "run_times": ["single points of the ground state in VASP, in PBEsol, then r²SCAN, then LAK, 2 runs (282 to 283 atoms): 1,599 to 2,340 s each on 32 vCPUs (AMD EPYC).", "single points with a core hole in VASP, in PBEsol, then r²SCAN, then LAK, 7 runs (282 to 283 atoms): 1,241 to 3,228 s each on 32 vCPUs (AMD EPYC, Intel Xeon)."]}